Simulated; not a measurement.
{"formula": "KRhPu2S4", "space_group": "Cmcm", "property": "electric field gradients and quadrupole couplings", "method": {"name": "r²SCAN", "program": "dft", "known_error": "In our tests on 74 crystals, none a known magnet or with a U, 83 quadrupole couplings lay typically 10% from the measured ones, but small ones can be far off, and in four salts with nearly degenerate d orbitals Fe's Mössbauer splittings were mostly 1.6 to 3 times too large."}, "notes": ["The gradients are for atoms at rest. Vzz is the tensor's principal value of largest size. A coupling is the size of eQVzz/h, for the isotope's tabulated quadrupole moment Q (Stone, IAEA, INDC(NDS)-0833, 2021). A site's number counts its element's sites in the structure's order.", "Spin–orbit coupling is left out, which can move the gradients at and beside Pu. In our tests it moved some heavy elements' by next to nothing, and Bi's in Bi₂Se₃ by over half.", "The gradients are those of the magnetic state, whose order, uneven filling of the orbitals or slight distortion can give a site a gradient or an asymmetry that the structure's symmetry forbids. Where it makes a site's atoms differ, the largest is given. An NQR line leaves out the hyperfine field of that order, which would split it.", "The remaining notes are on the crystal's structure and ground state.", "A partly filled 5f shell has several states in r²SCAN, and a calculation can end in one that is up to 0.1 eV per atom above the lowest, with another gap and another ranking of the magnetic orders. In our tests, r²SCAN's volumes for metals with moments on plutonium ran from 6% too small to 10% too large.", "The ground state's moments on plutonium are the spins alone, without the orbital moments that spin–orbit coupling brings. The real moments on plutonium, and their order, may be quite different, and in many such metals they vanish.", "DFT can miss strong correlation in the 5f bands of plutonium, so the real states at the Fermi level may be quite different.", "r²SCAN can give a metal moments that are too large, or that the real one lacks, and can choose the wrong order."], "caution": "Some of these results are doubtful; see the notes after them.", "values": {"sites": {"K": {"Vzz_1e21_V_per_m2": -0.71, "asymmetry": 0.01, "Vzz_axis": "along b", "isotope": "39K", "quadrupole_coupling_size_MHz": 1.03, "highest_NQR_line_MHz": 0.517}, "Rh": {"Vzz_1e21_V_per_m2": -7.27, "asymmetry": 0.85}, "Pu": {"Vzz_1e21_V_per_m2": null}, "S1": {"Vzz_1e21_V_per_m2": -1.09, "asymmetry": 0.01, "isotope": "33S", "quadrupole_coupling_size_MHz": 1.84, "highest_NQR_line_MHz": 0.918}, "S2": {"Vzz_1e21_V_per_m2": 7.51, "asymmetry": 0.75, "isotope": "33S", "quadrupole_coupling_size_MHz": 12.6, "highest_NQR_line_MHz": 6.86}, "S3": {"Vzz_1e21_V_per_m2": 5.16, "asymmetry": 0.12, "isotope": "33S", "quadrupole_coupling_size_MHz": 8.67, "highest_NQR_line_MHz": 4.34}}}, "structure": {"cell": {"a": 3.886, "b": 14.05, "c": 13.766}, "sites": [["K", "4c", 0, 0.1081, 0.25], ["Rh", "4c", 0, 0.8411, 0.25], ["Pu", "8f", 0, 0.3663, 0.062], ["S", "4a", 0, 0, 0], ["S", "4c", 0, 0.4313, 0.25], ["S", "8f", 0, 0.2652, 0.6111]], "relaxed_in": "r²SCAN", "starting_structure": "a calculated one from the Alexandria database"}, "ground_state": {"method": "r²SCAN", "program": "dft", "energy_above_hull_meV_per_atom": 78, "magnetic_order": "antiferromagnetic"}, "notes_on_the_results": {"notes": ["In 10²¹ V/m², Vzz comes out as −14.3 (asymmetry 0.28) at Pu. That isn't given as a value, since the f shell may be partly filled, and this calculation can't be relied on for which of its orbitals are filled.", "At Rh, S1, S2 and S3, a coarser mesh of k-points may change the gradient by up to a quarter, or by 0.04 × 10²¹ V/m² where it is small.", "Where the asymmetry is near 1, Vzz's sign and axis say little."]}, "run_times": {"this_property": ["r²SCAN single point with electric field gradients, 2 runs (32 atoms, spin-polarised): 1.9 min (99 k-points) and 3.4 min (132 k-points) on 16 vCPUs (Intel Xeon)."]}}